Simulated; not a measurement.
{"formula": "HfZrPd3", "space_group": "C2/m", "property": "orbital make-up of the electronic states", "method": {"name": "r²SCAN, with Löwdin's projections of the states", "program": "our DFT code", "known_error": "In our tests on 61 crystals, our DFT code and VASP agreed within 0.05 eV on a centre and 1 point on a share nine times in ten, but another choice of orbitals often changes a share by 10 to 60% of itself, and typically moves a centre by 0.1 eV, or by 0.3 for an early metal's d and 0.7 for a metal's p."}, "notes": ["Our DFT code projects the states on free atoms' orbitals, made orthogonal by Löwdin's method, and our own script averages over energy, so counts and shares are approximate.", "A shell's centre is the mean energy of the middle 80% of its filled states, over all its element's atoms, and its marks are the means around their 10% and 90% points. Its count includes its share of the bonds, so a formally empty shell has one too.", "Energies are from the Fermi level, and states are counted down to −12 eV, or −17 for Hf 5d and Zr 4d. A shell may have gaps between its marks, so its centre is a mean and needn't be a level. Weight in a distant band can pull a mark far out, and the centre too.", "Densities of states are of both spins, and are converged to about 5%, except beside narrow peaks and in dips. Those at the Fermi level are averaged over about 0.1 eV, so beside a steep edge they take in its tail.", "The rest of the states lies in shells that aren't named, such as most elements' outer s, or in no orbital, as between the atoms. Most metals' empty p shells aren't projected on, so their neighbours' counts and shares take in part of that weight.", "These states are calculated without spin–orbit coupling, which would split Hf 5d."], "structure": {"cell": {"a": 10.126, "b": 3.746, "c": 9.213, "beta": 90.32}, "sites": [["Hf", "4i", 0.1416, 0, 0.07], ["Zr", "4i", 0.3574, 0, 0.4309], ["Pd", "4i", 0.0529, 0, 0.3545], ["Pd", "4i", 0.2506, 0, 0.7537], ["Pd", "4i", 0.444, 0, 0.1404]], "relaxed_in": "r²SCAN", "starting_structure": "a calculated one from the Alexandria database"}, "values": {"filled_shells": {"Hf 5d": {"electrons_per_atom": 2.9, "centre_eV": -2.83, "lower_mark_eV": -5.2, "upper_mark_eV": -0.4}, "Zr 4d": {"electrons_per_atom": 2.9, "centre_eV": -2.52, "lower_mark_eV": -5.0, "upper_mark_eV": -0.3}, "Pd 4d": {"electrons_per_atom": 9.2, "centre_eV": -3.71, "lower_mark_eV": -5.1, "upper_mark_eV": -2.2}}, "states_at_the_fermi_level_per_eV_per_atom": 0.62, "mean_states_per_eV_per_atom_in_ranges_from_the_fermi_level": {"−1.5 to 0 eV": 0.51, "−0.3 to 0 eV": 0.58, "0 to 0.3 eV": 0.6, "0 to 1.5 eV": 0.81}, "shares_at_the_fermi_level_percent": {"Zr 4d": 32, "Hf 5d": 28, "Pd 4d": 18, "the rest": 22}, "states_at_the_fermi_level_per_eV_per_atom_of_its_element": {"Hf 5d": 0.87, "Zr 4d": 0.98, "Pd 4d": 0.18}}, "ground_state": {"method": "r²SCAN", "program": "our DFT code", "energy_above_hull_meV_per_atom": 93, "magnetic_order": "none"}, "notes_on_the_results": {"notes": ["Within 1.5 eV of the Fermi level the density of states, per eV and atom and averaged over about 0.1 eV, is highest (0.92) at +1.30 eV. Within 1.5 eV of the Fermi level it is lowest (0.43) at −0.65 eV."]}, "run_times": {"this_property": ["Our DFT code, r²SCAN single point with density of states (10 atoms, 400 k-points, 2,527-point k-mesh for the density of states): 1.8 min on 16 vCPUs (Intel Xeon)."]}}